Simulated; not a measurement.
{"formula": "C7H6N4S3", "space_group": "P2_1", "property": "orbital make-up of the electronic states", "method": {"name": "r²SCAN+rVV10, with Löwdin's projections of the states", "program": "our DFT code", "known_error": "In our tests on 61 crystals, our DFT code and VASP agreed within 0.05 eV on a centre and 1 point on a share nine times in ten, but another choice of orbitals often changes a share by 10 to 60% of itself, and typically moves a centre by 0.1 eV, or by 0.3 for an early metal's d and 0.7 for a metal's p."}, "notes": ["Our DFT code projects the states on free atoms' orbitals, made orthogonal by Löwdin's method, and our own script averages over energy, so counts and shares are approximate.", "A shell's centre is the mean energy of the middle 80% of its filled states, over all its element's atoms, and its marks are the means around their 10% and 90% points. Its count includes its share of the bonds, so a formally empty shell has one too.", "Energies are from the valence-band top, and states are counted down to −12 eV. A shell may have gaps between its marks, so its centre is a mean and needn't be a level. Weight in a distant band can pull a mark far out, and the centre too.", "The shares of the highest filled and the lowest empty state are means over any states that are degenerate with them. Those within 0.3 eV can differ, since a flatter band nearby can outweigh that state.", "The rest of the states lies in shells that aren't named, such as most elements' outer s, or in no orbital, as between the atoms."], "caution": "Some of these results are doubtful; see the notes after them.", "structure": {"cell": {"a": 3.782, "b": 7.299, "c": 16.19, "beta": 91.81}, "sites": [["C", "2a", 0.0287, 0, 0.4439], ["C", "2a", 0.0893, 0.9387, 0.1826], ["C", "2a", 0.1854, 0.0966, 0.3011], ["C", "2a", 0.2453, 0.0739, 0.1278], ["C", "2a", 0.3429, 0.2527, 0.2692], ["C", "2a", 0.4174, 0.3671, 0.3371], ["C", "2a", 0.426, 0.0536, 0.6628], ["H", "2a", -0.1339, 0.0779, 0.4856], ["H", "2a", 0.2385, 0.9295, 0.4792], ["H", "2a", 0.1981, 0.0598, 0.7025], ["H", "2a", 0.1352, 0.3996, 0.589], ["H", "2a", 0.3386, 0.0923, 0.6005], ["H", "2a", 0.3837, 0.6565, 0.3144], ["N", "2a", 0.0587, 0.9445, 0.2621], ["N", "2a", 0.1729, 0.123, 0.3837], ["N", "2a", 0.2507, 0.0437, 0.0488], ["N", "2a", 0.313, 0.286, 0.4066], ["S", "2a", 0.0788, 0.2486, 0.8727], ["S", "2a", 0.0793, 0.8515, 0.0139], ["S", "2a", 0.4194, 0.282, 0.165]], "relaxed_in": "r²SCAN+rVV10", "starting_structure": "a measured one from the Crystallography Open Database"}, "values": {"filled_shells": {"C 2p": {"electrons_per_atom": 2.6, "centre_eV": -6.34, "lower_mark_eV": -10.4, "upper_mark_eV": -2.4}, "H 1s": {"electrons_per_atom": 0.6, "centre_eV": -6.0, "lower_mark_eV": -9.0, "upper_mark_eV": -4.0}, "N 2p": {"electrons_per_atom": 3.3, "centre_eV": -5.29, "lower_mark_eV": -10.2, "upper_mark_eV": -1.8}, "S 3p": {"electrons_per_atom": 3.7, "centre_eV": -4.73, "lower_mark_eV": -8.6, "upper_mark_eV": -1.2}}, "shares_within_0.3_eV_of_the_valence_band_top_percent": {"S 3p": 54, "N 2p": 25, "C 2p": 19, "the rest": 2}, "shares_within_0.3_eV_of_the_conduction_band_bottom_percent": {"N 2p": 39, "C 2p": 29, "S 3p": 27, "the rest": 6}, "shares_of_the_highest_filled_state_percent": {"S 3p": 56, "N 2p": 24, "C 2p": 18, "the rest": 1}, "shares_of_the_lowest_empty_state_percent": {"N 2p": 40, "C 2p": 31, "S 3p": 23, "the rest": 6}}, "ground_state": {"method": "r²SCAN+rVV10", "program": "our DFT code", "energy_above_hull_meV_per_atom": 266, "magnetic_order": "none"}, "notes_on_the_results": {"notes": ["What a shell has below the lowest energy that is counted, as in the 2s bands of N, O and F, is left out, so its count can be short. That limit may run through a band here, so the marks and centres of C 2p and N 2p may depend on it.", "The remaining notes are on the crystal's structure and ground state.", "In our tests on crystals of molecules, so narrow a gap in r²SCAN+rVV10 was typically 25 to 40% narrower than HSE06's, which may itself be too narrow."]}, "run_times": {"this_property": ["Our DFT code, r²SCAN+rVV10 single point with density of states (40 atoms, 84 k-points, 480-point k-mesh for the density of states): 1.7 min on 16 vCPUs (AMD EPYC)."]}}